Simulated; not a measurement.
{"formula": "NiCu", "space_group": "P4/nmm", "property": "phonon-limited electrical resistivity", "method": {"name": "Harmonic phonons and their coupling to each spin's electrons by linear response in PBEsol, without spin–orbit coupling, and then the Boltzmann equation with the spins held in the ground state's order, whose result our own script scales to the converged plasma energies", "program": "dft", "known_error": "It leaves out magnons and disorder of the spins, and in our tests it gave 0.24 to 0.79 times the measured resistivities of seven magnets that are ordered at 300 K, and Fe's current a polarisation of 21%, against 77% measured in a film (arXiv:2412.20531)."}, "notes": ["Its metals are perfectly ordered here, and a real alloy of them may not be. The resistivity is the ordered model's. Scattering by disorder is left out, and can far outweigh the phonons', so the disordered alloy's may be many times higher.", "The mesh of phonons stands for a supercell 13 Å wide.", "The resistivity that is given without an axis is the inverse of the conductivity's mean over directions, any mean free path is a mean too, and each plasma energy a root mean square.", "The current is shared between the spins by Ziman's formula, as if only phonons scattered, and no collision flipped a spin.", "Magnons and disorder of the spins are left out. They add to the resistivity and mix the two spins' currents, the more so the nearer the ordering temperature is, which isn't calculated here.", "A magnet's phonons are interpolated plainly, with no correction from the mesh for the Fermi surface, which can put λ a fifth or more off.", "These numbers are for spins that are held in order, which can itself make directions differ. If the real crystal orders only below 300 K, or not at all, then at 300 K its current isn't polarised, and any disordered moments may scatter more than the phonons do.", "It's in PBEsol since we don't run r²SCAN's linear response on magnets.", "The remaining notes are on the crystal's structure and ground state.", "r²SCAN can give a metal moments that are too large, or that the real one lacks, and can choose the wrong order."], "caution": "Some of these results are doubtful; see the notes after them.", "values": {"resistivity_300K_microohm_cm": 3.0, "resistivity_by_axis_300K_microohm_cm": {"a": 2.9, "c": 3.2}, "current_weighted_mean_free_path_300K_nm": 45, "currents_spin_polarisation_towards_the_majority_percent": 88, "largest_size_of_that_polarisation_along_any_direction_percent": 90, "carriers_by_spin": {"majority": {"plasma_energy_eV": 4.8, "states_at_fermi_level_per_eV_per_atom": 0.2, "electron_phonon_coupling_lambda": 0.071, "transport_electron_phonon_coupling": 0.072}, "minority": {"plasma_energy_eV": 2.9, "states_at_fermi_level_per_eV_per_atom": 1.33, "electron_phonon_coupling_lambda": 0.36, "transport_electron_phonon_coupling": 0.44}}}, "structure": {"origin_choice": 2, "cell": {"a": 2.489, "c": 7.073}, "sites": [["Ni", "2c", 0.25, 0.25, 0.1176], ["Cu", "2c", 0.25, 0.25, 0.629]], "relaxed_in": "r²SCAN", "starting_structure": "a calculated one from the Alexandria database"}, "ground_state": {"method": "r²SCAN", "program": "dft", "energy_above_hull_meV_per_atom": 30, "magnetic_order": "ferromagnetic", "kind_of_order_is_decided_in_this_method": false}, "notes_on_the_results": {"notes": ["The values aren't for the structure given, but for the one to which it relaxes again in PBEsol, where its volume is 1.4% smaller. The moments within its atoms' spheres are 40% below the ground state's, and its net moment is 0.39 μB per formula unit, against the ground state's 0.62.", "Any mean free path isn't scaled to the converged plasma energies, and its convergence wasn't checked. With an eighth of the points on the mesh for the Fermi surface, the resistivity differs by up to 4%. For any spin that carries much of the current, the full mesh's density of states is within 3% of the converged one. The phonons' own mesh wasn't refined. At q = (0, 0, 0.5), q = (0.5, 0, 0) and q = (0.5, 0.5, 0.5) in the reciprocal axes of the cell that is given, where a distortion would double the primitive cell, the phonons are merely interpolated, so an instability there could be missed.", "The remaining notes are on the crystal's structure and ground state.", "The magnetic order is undecided, since the lowest states are too close to rank with confidence."]}, "run_times": {"this_property": ["PBEsol single point (4 atoms, 196 k-points, spin-polarised): 6 s on 4 vCPUs (Intel Xeon).", "PBEsol relaxation (4 atoms, 864 k-points, spin-polarised, 5 steps): 10 s on 4 vCPUs (Intel Xeon).", "PBEsol relaxation (4 atoms, 4,800 k-points, spin-polarised, 6 steps): 15 s on 16 vCPUs (AMD EPYC).", "PBEsol DFPT electron–phonon coupling with its ground state and Boltzmann resistivity (4 atoms, 972 k-points, 36-point q-mesh, 18,432-point fine k- and q-mesh, spin-polarised): 23 min on 60 vCPUs (Intel Xeon).", "Together these used 23 vCPU-hours."]}}